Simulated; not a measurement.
{"formula": "Zr2Zn3Al", "space_group": "P6_3/mmc", "property": "electric field gradients and quadrupole couplings", "method": {"name": "r²SCAN", "program": "dft", "known_error": "In our tests on 74 crystals, none a known magnet or with a U, 83 quadrupole couplings lay typically 10% from the measured ones, but small ones can be far off, and in four salts with nearly degenerate d orbitals Fe's Mössbauer splittings were mostly 1.6 to 3 times too large."}, "notes": ["The gradients are for atoms at rest. Vzz is the tensor's principal value of largest size. A coupling is the size of eQVzz/h, for the isotope's tabulated quadrupole moment Q (Stone, IAEA, INDC(NDS)-0833, 2021).", "The remaining notes are on the crystal's structure and ground state.", "r²SCAN can give a metal moments that are too large, or that the real one lacks, and can choose the wrong order."], "caution": "Some of these results are doubtful; see the notes after them.", "structure": {"cell": {"a": 5.256, "c": 8.416}, "sites": [["Zr", "4f", "1/3", "2/3", 0.0676], ["Zn", "6h", 0.8264, 0.6528, 0.25], ["Al", "2a", 0, 0, 0]], "relaxed_in": "r²SCAN", "starting_structure": "a calculated one from the Alexandria database"}, "values": {"sites": {"Zr": {"Vzz_1e21_V_per_m2": -1.46, "asymmetry": 0.66, "isotope": "91Zr", "quadrupole_coupling_size_MHz": 6.2, "highest_NQR_line_MHz": 1.73}, "Zn": {"Vzz_1e21_V_per_m2": 4.47, "asymmetry": 0.28, "isotope": "67Zn", "quadrupole_coupling_size_MHz": 13.2, "highest_NQR_line_MHz": 3.9}, "Al": {"Vzz_1e21_V_per_m2": 1.45, "asymmetry": 0.03, "Vzz_axis": "along c", "isotope": "27Al", "quadrupole_coupling_size_MHz": 5.14, "highest_NQR_line_MHz": 1.54}}}, "ground_state": {"method": "r²SCAN", "program": "dft", "energy_above_hull_meV_per_atom": 2, "magnetic_order": "antiferromagnetic", "kind_of_order_is_decided_in_this_method": false}, "notes_on_the_results": {"notes": ["Among the atoms of Al, Vzz lies along 2 different directions.", "By Löwdin's projections, Al's p orbital along the axis of Vzz holds 1.05 electrons, and the two across it 1.06 each on average. These counts move charge from anions to cations, so they compare only between sites with like neighbours, and to about 0.03 electron. In our tests an imbalance of under 0.2 electron followed the gradient poorly.", "At Zr and Zn, a coarser mesh of k-points may change the gradient by up to a quarter, or by 0.04 × 10²¹ V/m² where it is small.", "The gradients are those of the magnetic state, whose order, uneven filling of the orbitals or slight distortion can give a site a gradient or an asymmetry that the structure's symmetry forbids. Where it makes a site's atoms differ, the largest is given. Vzz runs from +3.69 to +4.47 at Zn. An NQR line leaves out the hyperfine field of that order, which would split it.", "The remaining notes are on the crystal's structure and ground state.", "The magnetic order is undecided, since the lowest states are too close to rank with confidence.", "In its magnetic order, a distortion strains the crystal by up to 0.5% and shifts atoms by up to 0.02 Å, which is averaged out in the structure that is given."]}, "run_times": {"this_property": ["r²SCAN single point with electric field gradients, 2 runs (24 atoms, spin-polarised): 33 s (224 k-points) and 67 s (450 k-points) on 16 vCPUs (AMD EPYC).", "r²SCAN single point (24 atoms, 300 k-points, spin-polarised): 56 s on 16 vCPUs (AMD EPYC).", "Together these used 42 vCPU-minutes."]}}